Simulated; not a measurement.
{"formula": "Cu3GaAl2Se6", "space_group": "C2", "property": "point defect", "of": {"defect": "Fe on Cu's site", "site": ["Cu", "2a", 0, 0, 0]}, "method": {"name": "DD-RSH-CAM supercell at one k-point, with the atoms held where r²SCAN left them after a search in PBEsol, and corrected for its size", "program": "VASP 6.6.1, with our DFT code for the band gap and the permittivities, and pydefect 0.10.1 for the correction", "known_error": "Only four levels of V to Ni in semiconductors were checked, which were 0.5 eV from measured ones on average and up to 1.2."}, "notes": ["Where Fe has a partly filled d or f shell, its levels are less sure, since its structures and spins are r²SCAN's, and a hybrid too can misplace such a shell.", "Only the nearest neighbours are listed, so longer bonds may be left out.", "The remaining notes are on the crystal's structure and ground state.", "r²SCAN puts Cu's and Ag's filled d levels too high, so such a compound's gap is typically 0.6 to 1.1 eV too narrow, and can close."], "caution": "Some of these results are doubtful; see the notes after them.", "values": {"host_band_gap_eV": 2.6, "stable_charges": [1, 0], "further_charges_may_be_stable": true, "transition_levels": [{"charges": "+1/0", "above_valence_band_eV": null, "below_conduction_band_eV": null}]}, "structure": {"cell": {"a": 7.919, "b": 11.061, "c": 12.521, "beta": 108.43}, "sites": [["Cu", "2a", 0, 0, 0], ["Cu", "2b", 0, 0.2517, 0.5], ["Cu", "4c", 0.1665, 0.5008, 0.3336], ["Cu", "4c", 0.1666, 0.75, 0.8328], ["Ga", "4c", 0.1668, 0.2505, 0.8337], ["Al", "2a", 0, 0.5005, 0], ["Al", "2b", 0, 0.7507, 0.5], ["Al", "4c", 0.1669, 1.0006, 0.3334], ["Se", "4c", 0.0822, 0.6245, 0.1665], ["Se", "4c", 0.0814, 0.8758, 0.6656], ["Se", "4c", 0.0834, 0.3765, 0.6662], ["Se", "4c", 0.0845, 0.1244, 0.1669], ["Se", "4c", 0.25, 0.3762, 0.0013], ["Se", "4c", 0.2495, 0.626, 0.5011]], "relaxed_in": "r²SCAN", "starting_structure": "a guess, made by putting other elements into another crystal's structure, and relaxing or resizing it with learned potentials"}, "ground_state": {"method": "r²SCAN", "program": "our DFT code", "energy_above_hull_meV_per_atom": 1, "magnetic_order": "none"}, "notes_on_the_results": {"notes": ["Charges from +3 to −1 were calculated, in a supercell of 72 atoms whose images lie 11.1 Å apart. There, at one mean-value k-point, away from Γ, VASP relaxed 23 defect structures with PBEsol, and then, with r²SCAN, the best at each charge that the defect held. A relaxation stops, often at its first step in the second functional, once it is predicted to gain under 4 meV more in the first or 8 meV in the second, and that gain is counted. One that runs out of steps may have up to 50 meV left. The size correction (after Kumagai and Oba) uses a static permittivity of 9.6 to 10.1 by axis. Of three sites it is on the one that is lowest at a charge of +1, by 0.07 and 0.08 eV in PBEsol. Its other charges were started only there, and on another site its levels may differ. Of the four sites that Cu has, only three were calculated.", "VASP then ran DD-RSH-CAM on three of the defect's structures and on the perfect cell, with the atoms held. Those are the states that were stable in r²SCAN or might become so, and the hybrid hasn't tested any other charge. The valence-band top is the perfect cell's highest level, moved by r²SCAN's step from its k-point to the true top, and the gap of 2.6 eV is DD-RSH-CAM's by our DFT code. DD-RSH-CAM's share of exact exchange falls from 100% at short range to 13% at long range, which is the inverse of the crystal's electronic permittivity, and is half way between at 0.4 Å. In our tests DD-RSH-CAM gives Cu₂O its measured gap, but makes those of CuCl, CuBr and CuI 0.5 to 0.8 eV too wide.", "As the Fermi level rises through the gap, the defect's charge goes from +1 to 0. (+1/0) isn't settled: at a charge of 0, a further electron may well be held like the one before it, but this method can't show by how much. It isn't known whether the defect can turn negative.", "Counting from the valence-band top, the study from r²SCAN's energies, in HSE06's gap of 1.9 eV, has (+1/0) at 1.05 eV. That puts (+1/0) 0.86 eV below HSE06's conduction-band bottom.", "At a charge of +1, with four unpaired electrons and 99% of the atoms' spin on one Fe, it has 4 Se at 2.46 Å, where Cu had 4 Se at 2.41 Å.", "These further numbers aren't settled. By DD-RSH-CAM's own states, at +1, 0 and −1, (+1/0) lies 0.22 eV inside the conduction band."]}, "run_times": {"this_property": ["Our DFT code, r²SCAN DFPT permittivity and Born charges with their ground state (24 atoms, 45 k-points, 192-point k-mesh for the density and further k-points of its own for the field's response): 13 min on 16 vCPUs (AMD EPYC).", "Our DFT code, RPA@r²SCAN dielectric matrix at one q-point with its ground state (24 atoms, 2 k-points, 2,170 empty bands, 100 eV screening cutoff): 2.1 min on 16 vCPUs (AMD EPYC).", "Our DFT code, DD-RSH-CAM single point (24 atoms, 45 k-points): 11 min on 32 vCPUs (AMD EPYC).", "Our DFT code, DD-RSH-CAM's screened stand-in single point with band energies (24 atoms, 45 k-points, bands at 1 k-point): 15 min on 32 vCPUs (AMD EPYC).", "Our DFT code, r²SCAN single point (24 atoms, 24 k-points): 23 s on 4 vCPUs (AMD EPYC).", "Our DFT code, HSE06 single point with band energies (24 atoms, 45 k-points, bands at 1 k-point): 8.0 min on 32 vCPUs (AMD EPYC).", "Our DFT code, r²SCAN single point with band energies (24 atoms, 45 k-points, bands at 4 k-points): 18 s on 16 vCPUs (AMD EPYC).", "Our DFT code, r²SCAN DFPT Γ-point phonons, permittivity and Born charges with their ground state (24 atoms, 45 k-points, 192-point k-mesh for the density and further k-points of its own for the field's response): 12 min on 16 vCPUs (AMD EPYC).", "pydefect, finite-size charge corrections, 25 runs: 2 to 5 s each on 4 vCPUs, summing to 73 s.", "Its runs, timed or not, include those on the perfect crystal, and the semilocal search for the defect's structures."]}}